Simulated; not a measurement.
{"film": "amorphous In–Zn oxide (In:Zn = 1:2)", "defect": "one H in an oxygen vacancy", "method": "Plane-wave PAW DFT in VASP 6.6.1, with the potentials In_d, Ga_d_GW, Zn, O and H, at 450 eV, in a periodic amorphous cell of about 72 metal atoms, made self-consistent at the one k-point (¼, ¼, ¼). Each run begins with a rough one in PBEsol, which in a charged cell gives a BRMIX warning, as it starts from neutral atoms. Every run is a single point at a structure that r²SCAN relaxed in our DFT code, in a cell that a learned potential had quenched. A defect's structure is a minimum from a search about one site. It needn't be the lowest there, nor its charge the stable one. The cell has one defect for about 100 O, and a uniform background cancels any charge. Its O are matched to the perfect film's by the least movement, which also names any vacant site, and a distance from the defect is from the nearest of that site and its H. r²SCAN and LAK are meta-GGAs, and HSE06 is a screened hybrid. A quadrupole coupling, as NMR sees it, is C_Q = eQV_zz/h, where V_zz is the largest principal value in size of the electric field gradient at the nucleus, with the atoms at rest and no spin. η is that tensor's asymmetry, from 0 to 1, and near 1 the sign of C_Q means little. Q is 2.85783 for ²H, −25.58 for ¹⁷O, 772 for ¹¹⁵In, 107 for ⁷¹Ga and 122 for ⁶⁷Zn, in mb (Pyykkö, Mol. Phys. 116, 1328, 2018), the last good to 8%. The cores are frozen, so their polarisation is left out. The atoms described are any H, any hydroxyl's O, the nearest metal to any H on metal and, where electrons are trapped, the nearby metal or pair of metals whose spheres gain most s electrons in r²SCAN. Beside an H, those must also match the metals that hold the electrons in our DFT code. If that leaves no O or no metal, the most changed one is added, which is that within 4 Å whose 1s level the defect moves most, up or down. In, Ga and Zn count as bonded to O within 2.65, 2.35 and 2.5 Å, and to H within 2.45, 2.2 and 2.25, and H to O within 1.3.", "film's_making": "The film is modelled by 7 cubic, periodic and stoichiometric cells of 156 atoms, with no surface and no hydrogen of their own. A learned potential cooled each from a melt, at 10 K/ps from 1,900 to 700 K, at no pressure. 1 more of this film's cells was dropped for beginning to crystallise. r²SCAN relaxed the cells to zero pressure, though a cube keeps a shear stress of about 1 GPa, and aged them: it put a vacancy (neutral, and +2) or a proton at each O, or a hydride beside each metal atom, relaxed, undid that and relaxed again, and kept any form that was over 0.04 eV lower with no O–O or metal–metal bond. A wider search can still find lower ones. A sputtered or ALD film isn't made so, and its structure may differ.", "known_errors": "Against PySCF's r²SCAN with all electrons in 11 small molecules, the gradients at In, Ga and Zn were on average 10 to 12% too small with the usual potentials, and 2 to 4% with semicore ones, which free the next s and p shells. With either they were about 4% too small at O, and 3% too large at H. In four cells of amorphous InGaZnO₄, semicore potentials raised In's by 10%, Ga's by 9% and Zn's by 4%. No value here is corrected for that. In five defects' cells with the usual potentials, a cutoff of 600 eV or four k-points moved an element's in r²SCAN by under 1% on average. No larger cell was tried, and no second code has repeated a film.", "lab_check": "Against seven measured couplings of Zn, Ga and O in crystalline oxides and hydroxides, r²SCAN's median miss was 20%, which misses our bar of 15%, LAK's 20% and HSE06's 18%. r²SCAN's were 20 to 26% too small at three Ga, 43% at the one Zn, and up to 17% too large at three O. With semicore potentials, which we tried afterwards, its median miss was 18%. We found none at In or H, or in a film.", "series": "Quadrupole couplings: single H atoms in oxygen vacancies in amorphous In–Zn oxide (In:Zn = 1:2)", "cell": {"name": "cell 7, site 140", "atoms_with_no_defect": "In24 Zn48 O84", "side_Å": 12.44, "film's_density_g/cm³": 6.17}, "charge": "+1", "hydrogen_is": "H on metal", "metals_about_the_vacant_site_in_the_perfect_film": "InZn3", "atoms_within_4_Å_of_the_defect_or_described_below,_by_their_numbers_in_this_cell,_xyz_in_Å": "the vacant site: 0.41 0.15 0.24; H 155: 0.00 0.00 0.00; Zn 44: 0.07 0.01 -1.67; Zn 60: -1.37 -0.40 0.93; In 20: 0.11 2.40 0.74; O 74: 0.95 1.24 2.45; Zn 59: 2.57 0.77 1.47; O 129: -1.79 1.50 1.16; O 99: 1.16 -1.56 -2.03; O 101: -0.39 -1.56 2.43; O 104: 1.10 1.64 -2.17; O 132: 2.25 2.51 0.30; O 112: -1.44 -0.62 -2.77; O 75: -2.81 -1.62 0.92; Zn 55: 0.30 -0.14 3.64; In 6: 0.89 -3.03 1.49; In 2: 3.13 1.61 -1.46; Zn 66: 3.47 -1.31 -0.79; O 124: 2.74 -2.54 0.59; O 109: 3.98 0.47 0.15; O 82: -0.78 3.48 -0.74; O 144: 3.42 -0.52 2.67; In 21: -0.42 -2.73 -2.84", "about_this_form": ["The perfect film here is a lower form of the cell, to which the search for this defect led."], "nuclei": [{"nucleus": "²H of atom 155", "is": "an H on metal", "neighbours_(and_how_many_O_each_metal_has)": "Zn at 1.67 Å (3 O), Zn at 1.70 Å (3 O); nearest O at 2.61 and 2.81 Å", "C_Q_MHz": {"r²SCAN": 0.057, "LAK": 0.058, "HSE06": 0.059}, "η": {"r²SCAN": 0.39, "LAK": 0.38, "HSE06": 0.4}}, {"nucleus": "¹⁷O of atom 132", "is": "the most changed O within 4 Å", "neighbours_(and_how_many_O_each_metal_has)": "Zn at 2.07 Å (4 O), Zn at 2.12 Å (4 O), In at 2.16 Å (5 O), In at 2.20 Å (5 O)", "from_the_defect_Å": 3.0, "in_the_perfect_film": "Zn at 1.99 Å (4 O), In at 2.16 Å (5 O), In at 2.22 Å (6 O), Zn at 2.31 Å (5 O)", "moved_from_there_Å": 0.32, "in_the_perfect_film_in_r²SCAN": {"C_Q_MHz": 3.13, "η": 0.88}, "C_Q_MHz": {"r²SCAN": -3.09, "LAK": -3.0, "HSE06": -3.16}, "η": {"r²SCAN": 0.37, "LAK": 0.32, "HSE06": 0.42}}, {"nucleus": "⁶⁷Zn of atom 44", "is": "the nearest metal to an H on metal", "neighbours": "O at 1.95, 1.98 and 1.99 Å; H at 1.67 Å; nearest metal Zn at 3.00 Å", "from_the_defect_Å": 1.67, "in_the_perfect_film": "O at 1.96, 1.96, 1.98 and 1.99 Å; nearest metal In at 3.03 Å", "moved_from_there_Å": 0.16, "in_the_perfect_film_in_r²SCAN": {"C_Q_MHz": 10.4, "η": 0.93}, "C_Q_MHz": {"r²SCAN": -7.6, "LAK": -7.7, "HSE06": -7.9}, "η": {"r²SCAN": 0.49, "LAK": 0.43, "HSE06": 0.44}}], "other_atoms_within_4_Å": {"columns": "the atom (and its neighbours), its distance from the defect in Å, C_Q in MHz in the perfect film in r²SCAN, the same here in r²SCAN, LAK and HSE06, and η here in r²SCAN", "rows": ["Zn 60 (3 O and 1 H, was 3 O) 1.70 43.8 26.1 26.5 26.6 0.95", "In 20 (5 O, was 6 O) 2.32 193 297 295 313 0.41", "O 74 (In2Zn2) 2.52 2.53 2.02 1.95 2.08 0.71", "Zn 59 (4 O) 2.56 29.9 53.5 54.6 53.6 0.21", "O 129 (InZn3) 2.61 -1.46 1.90 1.74 1.98 0.53", "O 99 (InZn2, was InZn3) 2.81 -1.92 -1.68 -1.53 -1.80 0.53", "O 101 (InZn4, was InZn3) 2.89 -2.23 -2.18 -2.07 -2.36 0.45", "O 104 (In2Zn2) 2.91 2.34 2.35 2.26 2.45 0.39", "O 112 (InZn3) 3.19 4.29 4.02 3.71 4.18 0.25", "O 75 (InZn3) 3.37 -2.37 -1.88 -1.73 -2.06 0.79", "Zn 55 (4 O, was 3 O) 3.42 52.4 25.5 26.1 25.7 0.26", "In 6 (5 O) 3.45 -173 -164 -162 -174 0.37", "In 2 (5 O) 3.53 -130 -104 -103 -110 0.39", "Zn 66 (4 O, was 5 O) 3.54 -25.0 -23.5 -23.9 -24.4 0.61", "O 124 (In2Zn2) 3.58 -3.71 -3.77 -3.53 -3.99 0.57", "O 109 (InZn3) 3.58 -3.21 -2.85 -2.84 -2.80 0.62", "O 82 (In2Zn) 3.64 4.29 4.46 4.04 4.73 0.36", "O 144 (In2Zn2) 3.93 1.54 2.52 2.29 2.76 0.66", "In 21 (6 O) 3.97 125 -124 -123 -132 0.51"]}, "run_times": ["r²SCAN ground state, with core levels and field gradients, in VASP, 2 runs (156 atoms): 479 to 531 s each on 16 vCPUs (AMD EPYC, Intel Xeon).", "LAK ground state, with core levels and field gradients, in VASP (156 atoms): 872 s on 16 vCPUs (AMD EPYC).", "HSE06 ground state, with core levels and field gradients, in VASP (156 atoms): 3,199 s on 16 vCPUs (Intel Xeon)."]}